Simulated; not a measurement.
{"formula": "NaZnGaF6", "space_group": "P-31c", "property": "orbital make-up of the electronic states", "method": {"name": "r²SCAN, with Löwdin's projections of the states", "program": "our DFT code", "known_error": "In our tests on 61 crystals, our DFT code and VASP agreed within 0.05 eV on a centre and 1 point on a share nine times in ten, but another choice of orbitals often changes a share by 10 to 60% of itself, and typically moves a centre by 0.1 eV, or by 0.3 for an early metal's d and 0.7 for a metal's p."}, "notes": ["Our DFT code projects the states on free atoms' orbitals, made orthogonal by Löwdin's method, and our own script averages over energy, so counts and shares are approximate.", "A shell's centre is the mean energy of the middle 80% of its filled states, over all its element's atoms, and its marks are the means around their 10% and 90% points. Its count includes its share of the bonds, so a formally empty shell has one too.", "What a shell has below the lowest energy that is counted, as in the 2s bands of N, O and F, is left out, so its count can be short.", "In our tests against measurement (in arXiv:1505.05245 and arXiv:2007.11150), r²SCAN put the d states of Zn and Cd 1.6 to 3.2 eV too high.", "Energies are from the valence-band top, and states are counted down to −12 eV, or −17 for Zn 3d and Ga 4s. A shell may have gaps between its marks, so its centre is a mean and needn't be a level. Weight in a distant band can pull a mark far out, and the centre too.", "The shares of the highest filled and the lowest empty state are means over any states that are degenerate with them. Those within 0.3 eV can differ, since a flatter band nearby can outweigh that state.", "The remaining notes are on the crystal's structure and ground state.", "The gap of a halide in r²SCAN is typically 25 to 35% too narrow, by our tests."], "caution": "Some of these results are doubtful; see the notes after them.", "values": {"filled_shells": {"Zn 3d": {"electrons_per_atom": 10.0, "centre_eV": -2.46, "lower_mark_eV": -4.0, "upper_mark_eV": -0.2}, "Ga 4s": {"electrons_per_atom": 0.4, "centre_eV": -5.36, "lower_mark_eV": -5.4, "upper_mark_eV": -4.6}, "Ga 4p": {"electrons_per_atom": 0.5, "centre_eV": -3.51, "lower_mark_eV": -4.1, "upper_mark_eV": -1.8}, "F 2p": {"electrons_per_atom": 5.7, "centre_eV": -2.15, "lower_mark_eV": -4.2, "upper_mark_eV": -0.7}}, "shares_within_0.3_eV_of_the_valence_band_top_percent": {"F 2p": 61, "Zn 3d": 37, "the rest": 1}, "shares_within_0.3_eV_of_the_conduction_band_bottom_percent": {"Ga 4s": 18, "F 2p": 8, "Ga 4p": 1, "the rest": 74}, "shares_of_the_highest_filled_state_percent": {"F 2p": 63, "Zn 3d": 37, "the rest": 1}, "shares_of_the_lowest_empty_state_percent": {"Ga 4s": 17, "F 2p": 6, "the rest": 77}}, "structure": {"cell": {"a": 5.196, "c": 9.619}, "sites": [["Na", "2b", 0, 0, 0], ["Zn", "2c", "1/3", "2/3", 0.25], ["Ga", "2d", "2/3", "1/3", 0.25], ["F", "12i", 0.0196, 0.3726, 0.6409]], "relaxed_in": "r²SCAN", "starting_structure": "a calculated one from the Alexandria database"}, "ground_state": {"method": "r²SCAN", "program": "our DFT code", "energy_above_hull_meV_per_atom": 0, "magnetic_order": "none"}, "notes_on_the_results": {"notes": ["The rest of the states lies in shells that aren't named, such as most elements' outer s, or in no orbital, as between the atoms. At the conduction-band bottom it is so large that the named shells are a poor description. Most metals' empty p shells aren't projected on, so their neighbours' counts and shares take in part of that weight."]}, "run_times": {"this_property": ["Our DFT code, r²SCAN single point with density of states (18 atoms, 108 k-points, 1,014-point k-mesh for the density of states): 17 s on 16 vCPUs (Intel Xeon)."]}}